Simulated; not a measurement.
{"formula": "K3CeNp3S8", "space_group": "R-3m", "property": "electric field gradients and quadrupole couplings", "method": {"name": "r²SCAN+rVV10", "program": "dft", "known_error": "In our tests on 74 crystals, none a known magnet or with a U, 83 quadrupole couplings lay typically 10% from the measured ones, but small ones can be far off, and in four salts with nearly degenerate d orbitals Fe's Mössbauer splittings were mostly 1.6 to 3 times too large."}, "notes": ["The gradients are for atoms at rest. Vzz is the tensor's principal value of largest size. A coupling is the size of eQVzz/h, for the isotope's tabulated quadrupole moment Q (Stone, IAEA, INDC(NDS)-0833, 2021). A site's number counts its element's sites in the structure's order.", "Spin–orbit coupling is left out, which can move the gradients at and beside Ce and Np. In our tests it moved some heavy elements' by next to nothing, and Bi's in Bi₂Se₃ by over half.", "The gradients are those of the magnetic state, whose order, uneven filling of the orbitals or slight distortion can give a site a gradient or an asymmetry that the structure's symmetry forbids. Where it makes a site's atoms differ, the largest is given. An NQR line leaves out the hyperfine field of that order, which would split it.", "The remaining notes are on the crystal's structure and ground state.", "r²SCAN leaves the 4f electron of trivalent Ce at the Fermi level, which can make an insulator a metal. A partly filled 4f shell has several states in r²SCAN, and a calculation can end in one that is up to 0.1 eV per atom above the lowest.", "A partly filled 5f shell has several states in r²SCAN, and a calculation can end in one that is up to 0.1 eV per atom above the lowest, with another gap and another ranking of the magnetic orders.", "The ground state's moments on neptunium are the spins alone, without the orbital moments that spin–orbit coupling brings. The real moments on neptunium, and their order, may be quite different, or they may vanish.", "r²SCAN+rVV10 can give a metal moments that are too large, or that the real one lacks, and can choose the wrong order."], "caution": "Some of these results are doubtful; see the notes after them.", "structure": {"cell": {"a": 8.216, "c": 21.888}, "sites": [["K", "9d", 0.5, 0, 0.5], ["Ce", "3a", 0, 0, 0], ["Np", "9e", 0.5, 0, 0], ["S", "6c", 0, 0, 0.2651], ["S", "18h", 0.1658, 0.8342, 0.5993]], "relaxed_in": "r²SCAN+rVV10", "starting_structure": "a calculated one from the Alexandria database"}, "values": {"sites": {"K": {"Vzz_1e21_V_per_m2": -1.43, "asymmetry": 0.59, "Vzz_axis": "along c", "isotope": "39K", "quadrupole_coupling_size_MHz": 2.08, "highest_NQR_line_MHz": 1.1}, "Ce": {"Vzz_1e21_V_per_m2": null}, "Np": {"Vzz_1e21_V_per_m2": null}, "S1": {"Vzz_1e21_V_per_m2": 0.19, "asymmetry": 0.0, "isotope": "33S", "quadrupole_coupling_size_MHz": 0.318, "highest_NQR_line_MHz": 0.159}, "S2": {"Vzz_1e21_V_per_m2": -1.33, "asymmetry": 0.44, "isotope": "33S", "quadrupole_coupling_size_MHz": 2.23, "highest_NQR_line_MHz": 1.15}}}, "ground_state": {"method": "r²SCAN+rVV10", "program": "dft", "energy_above_hull_meV_per_atom": 25, "magnetic_order": "antiferromagnetic"}, "notes_on_the_results": {"notes": ["In 10²¹ V/m², Vzz comes out as +5.87 (asymmetry 0.00) at Ce and +19.4 (asymmetry 0.33) at Np. That isn't given as a value, since the f shell may be partly filled, and this calculation can't be relied on for which of its orbitals are filled.", "At S1 and S2, a coarser mesh of k-points may change the gradient by up to a quarter, or by 0.04 × 10²¹ V/m² where it is small.", "The remaining notes are on the crystal's structure and ground state.", "The ground state's Fermi level lies about 0.2 eV below a gap of about 0.5 eV, with 2 holes between them for every 30 atoms. r²SCAN puts the filled 5f levels of neptunium too high and the empty ones too low, which can close a gap."]}, "run_times": {"this_property": ["r²SCAN+rVV10 single point with electric field gradients, 2 runs (30 atoms, spin-polarised): 7.3 min (64 k-points) and 16 min (196 k-points) on 16 vCPUs (Intel Xeon)."]}}